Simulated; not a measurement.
{"formula": "BaSc2(SeO3)4", "space_group": "P-1", "property": "Seebeck coefficient against doping and temperature", "of": {"carriers": "electrons"}, "method": {"name": "Boltzmann equation at a constant relaxation time, on r²SCAN's bands with spin–orbit coupling", "program": "The DFT code and BoltzTraP2 26.3.1"}, "notes": ["BoltzTraP2 interpolated the bands from 227 k-points that symmetry leaves distinct, and misses further points near the edges by about 1 meV.", "Each mass is that of one parabolic band with as many electrons and the same conductivity or Seebeck coefficient.", "The values without an axis are for grains of all orientations side by side. In so low a symmetry the axes are the conductivity's principal ones, which are found anew at each doping and temperature.", "While one sign of carrier conducts, the coefficient depends on how the relaxation time changes with energy, and not on its length. The second set of values has scattering in proportion to the density of states, which in doped crystals missed measurements by more, nearly always falling short, and sometimes had the wrong sign.", "Doping only moves the Fermi level in the static crystal's bands, which is crude at 10²¹ per cm³. Phonon drag and polarons are left out, and whether the crystal can be so doped or so heated isn't calculated.", "The remaining notes are on the crystal's structure and ground state.", "The gap in r²SCAN is typically 20 to 30% too narrow, by our tests."], "caution": "Some of these results are doubtful; see the notes after them.", "values": {"net_doping_per_cm3": [1e+18, 1e+19, 1e+20, 1e+21], "seebeck_coefficient_microvolt_per_K": {"300 K": [-690, -492, -298, -118], "600 K": [-762, -563, -365, -170], "900 K": [-799, -600, -402, -205]}, "seebeck_coefficient_with_scattering_by_density_of_states_microvolt_per_K": {"300 K": [-581, -384, -198, -70], "600 K": [-706, -508, -312, -135], "900 K": [-764, -566, -368, -180]}, "seebeck_coefficient_by_axis_microvolt_per_K": {"best conducting": {"300 K": [-699, -502, -313, -133], "600 K": [-767, -569, -370, -170], "900 K": [-793, -595, -396, -196]}, "second": {"300 K": [-679, -481, -281, -99], "600 K": [-745, -547, -349, -156], "900 K": [-791, -592, -395, -201]}, "third": {"300 K": [-690, -492, -297, -116], "600 K": [-775, -577, -379, -189], "900 K": [-821, -622, -424, -229]}}, "conductivity_over_relaxation_time_1e18_per_ohm_m_s": {"300 K": [0.0093, 0.092, 0.89, 7.1], "600 K": [0.006, 0.059, 0.59, 5.1], "900 K": [0.0045, 0.045, 0.44, 4.0]}, "conductivity_over_relaxation_time_by_axis_1e18_per_ohm_m_s": {"best conducting": {"300 K": [0.012, 0.12, 1.1, 10], "600 K": [0.0082, 0.082, 0.81, 7.3], "900 K": [0.0062, 0.062, 0.61, 5.6]}, "second": {"300 K": [0.011, 0.11, 1.0, 7.2], "600 K": [0.0059, 0.059, 0.58, 4.8], "900 K": [0.0042, 0.042, 0.42, 3.7]}, "third": {"300 K": [0.0055, 0.055, 0.53, 4.2], "600 K": [0.0037, 0.037, 0.36, 3.2], "900 K": [0.003, 0.03, 0.3, 2.8]}}, "fermi_level_above_the_conduction_band_bottom_eV": {"300 K": [-0.14, -0.08, -0.02, 0.06], "600 K": [-0.35, -0.23, -0.11, 0.02], "900 K": [-0.57, -0.4, -0.21, -0.02]}, "conductivity_mass_in_electron_masses": {"300 K": [3.0, 3.1, 3.2, 4.0], "600 K": [4.7, 4.7, 4.8, 5.5], "900 K": [6.3, 6.3, 6.3, 7.0]}, "seebeck_mass_in_electron_masses": {"300 K": [4.6, 4.6, 4.6, 4.4], "600 K": [4.0, 4.0, 4.0, 3.7], "900 K": [3.5, 3.5, 3.5, 3.4]}, "highest_power_factor_over_relaxation_time_1e10_W_per_m_K2_s": {"300 K": 12, "600 K": 15, "900 K": 17}, "doping_at_that_power_factor_per_cm3": {"300 K": 5e+20, "600 K": 8e+20, "900 K": 1e+21}, "seebeck_coefficient_at_that_power_factor_microvolt_per_K": {"300 K": -173, "600 K": -189, "900 K": -205}, "gap_of_these_bands_eV": 4.52}, "structure": {"cell": {"a": 5.374, "b": 7.079, "c": 7.975, "alpha": 85.67, "beta": 89.52, "gamma": 85}, "sites": [["Ba", "1a", 0, 0, 0], ["Sc", "1b", 0, 0, 0.5], ["Sc", "1e", 0.5, 0.5, 0], ["Se", "2i", 0.0063, 0.5479, 0.735], ["Se", "2i", 0.4766, 0.1992, 0.687], ["O", "2i", 0.0231, 0.7119, 0.5721], ["O", "2i", 0.16, 0.6424, 0.8936], ["O", "2i", 0.2459, 0.9359, 0.2999], ["O", "2i", 0.2744, 0.03, 0.6782], ["O", "2i", 0.2976, 0.4155, 0.2095], ["O", "2i", 0.4368, 0.241, 0.895]], "relaxed_in": "r²SCAN", "starting_structure": "a calculated one from the Open Quantum Materials Database"}, "ground_state": {"method": "r²SCAN", "program": "dft", "energy_above_hull_meV_per_atom": 0, "magnetic_order": "none"}, "notes_on_the_results": {"notes": ["The bands have a gap of 4.52 eV, against a gap of 4.53 eV without spin–orbit coupling.", "Within 0.3 eV of their bottom, the conduction bands have minima at Γ (one valley), at a point near k = (−0.18, 0.4, 0.1) (2 valleys, 0.02 eV higher), at the zone-boundary point k = (0.5, 0.5, 0) (one valley, 0.04 eV higher), at a point near k = (0.22, 0.37, −0.06) (2 valleys, 0.19 eV higher) and further off at other points. Here k is in the reciprocal axes of the conventional cell. Valleys with a barrier of under 15 meV between them count as one.", "The highest power factor is sought among the dopings of 10¹⁷ to 10²¹ per cm³ that give the coefficient the carriers' own sign, and leave the Fermi level within 0.5 eV of the gap. At 900 K it is still rising at one of those limits."], "on_the_method": {"known_error": "In our only tests with gaps over 1 eV in r²SCAN, on three oxides and TiCoSb, whose gaps reach 2.2 eV, it fell short of all 14 measured coefficients, typically by a third."}}, "run_times": {"this_property": ["r²SCAN+SOC single point with band energies, 2 runs (19 atoms, 36 k-points): 54 s (bands at 74 k-points) and 2.0 min (bands at 193 k-points) on 16 vCPUs (AMD EPYC).", "BoltzTraP2, band interpolation and Boltzmann transport (19 atoms, 20 bands, 227 irreducible k-points): 5 s on 4 vCPUs (Intel Xeon).", "BoltzTraP2, band interpolation and search for valleys (19 atoms, 20 bands, 227 irreducible k-points): 2 s on 4 vCPUs (Intel Xeon).", "Together these used 47 vCPU-minutes."]}}